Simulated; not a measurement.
{"formula": "IrSn4", "space_group": "P3_121", "property": "pair of antisites", "of": {"defect": "Ir and Sn on each other's sites", "charge": 0}, "method": {"name": "r²SCAN supercell, relaxed in a fixed cell", "program": "dft", "known_error": "It wasn't checked against measurement; in seven tests a larger cell changed it by up to 0.34 eV, and may change it by more where the two atoms aren't neighbours or leave their sites."}, "notes": ["Two nearby atoms of unlike elements, from among Ir and Sn, were exchanged in a supercell of 60 atoms that repeats every 11.0 Å, and all atoms were relaxed in the fixed cell.", "An element's sites are numbered in the order in which the structure lists them.", "The values leave out spin–orbit coupling.", "The remaining notes are on the crystal's structure and ground state.", "r²SCAN puts grey tin, the reference for Sn, about 0.1 eV per atom too far below white tin, the metal (against the real difference in Mehl et al., arXiv:2010.07168). So a metal's formation energy can be about 0.1 eV too high for each Sn atom, as our fit to measured intermetallics also finds, with a wide scatter. That changes its energy above the hull only where elemental Sn is a competing phase."], "structure": {"cell": {"a": 6.849, "c": 8.617}, "sites": [["Ir", "3a", 0.3117, 0, "1/3"], ["Sn", "3b", 0.0842, 0, "5/6"], ["Sn", "3b", 0.6289, 0, "5/6"], ["Sn", "6c", 0.2341, 0.4952, 0.9344]], "relaxed_in": "r²SCAN", "starting_structure": "a calculated one from the Materials Cloud three-dimensional crystals database, as copied in the data set Massive Atomic Diversity"}, "values": {"energy_to_exchange_two_nearby_atoms_eV": 2.89}, "ground_state": {"method": "r²SCAN", "program": "dft", "energy_above_hull_meV_per_atom": 13, "magnetic_order": "none"}, "notes_on_the_results": {"notes": ["The cheapest pair is Ir–Sn1 (2.86 Å), whose exchange takes 2.89 eV.", "The mean distance to the atoms that were nearest to each site goes from 2.78 to 2.96 Å with Sn on Ir's site (1 Ir and 7 Sn, which end at 2.65 to 3.24 Å) and from 3.06 to 3.00 Å with Ir on Sn1's site (8 Sn and 1 Ir, which end at 2.62 to 3.60 Å). The only distance that shortens by 0.4 Å or more, to under 3.6 Å, is Ir–Sn, from 3.12 to 2.62 Å. One Ir atom moves by 0.7 Å.", "A learned potential (PET-OMat) gave DFT its first guesses, and found no other low minimum by pushing the atoms around this pair, leaving aside any in which it goes back. Also relaxed: Ir–Sn2 (2.77 Å), 0.18 eV higher; Ir–Sn3 (2.73 Å), 0.21 eV higher; Ir–Sn3 (2.76 Å), 0.58 eV higher. That comparison is only on the relaxation's coarser k-points."]}, "run_times": {"this_property": ["The learned potential PET-OMat, relaxations of a supercell with an antisite pair (60 atoms, 4 defect positions): 41 s on 16 vCPUs (AMD EPYC).", "r²SCAN relaxation in a fixed cell, 5 runs (60 atoms, 18 k-points): from 88 s (5 steps) to 2.4 min (6 steps) on 16 vCPUs (AMD EPYC), summing to 10 min.", "r²SCAN single point, 10 runs: from 61 s (15 atoms, 512 k-points) to 5.3 min (60 atoms, 128 k-points) on 16 vCPUs (AMD EPYC), summing to 25 min.", "r²SCAN single point (15 atoms, 72 k-points): 32 s on 4 vCPUs (AMD EPYC).", "Together these used 9.6 vCPU-hours.", "Its runs, timed or not, include those on the perfect crystal."]}}